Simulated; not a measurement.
{"formula": "FePO4·H2O", "space_group": "C2/c", "property": "magnetic ground state among collinear orders", "method": {"name": "r²SCAN+U (U = 2.5 eV on Fe)", "program": "dft", "known_error": "On oxides and halides with a U in our tests, it told rightly whether a magnet has a net moment or is an antiferromagnet in 158 of 184, missed measured ordered moments by 0.3 μB on average, and gave an order to 10 of 11 that really have none. Its competing phases and elements may have used one too. Put on one zero, their energies agreed within 0.13 meV per atom in nine of ten, but about one magnetic run in fifty ended in another state."}, "notes": ["The moments are spins alone, and a site's is that within a sphere whose radius is about 0.4 of its atom's shortest bond.", "A label such as O2 counts that element's sites, in the structure's order.", "In our tests on oxides, the gap in r²SCAN with a U missed measured ones by 0.5 eV on average, and was about as often too wide as too narrow."], "caution": "Some of these results are doubtful; see the notes after them.", "values": {"magnetic_order": "antiferromagnetic", "kind_of_order_is_decided_in_this_method": true, "net_moment_μB_per_formula_unit": 0.0, "site_moments_μB": {"Fe": [3.99, -3.99], "O2": [0.09, -0.09], "O3": [0.07, -0.07]}, "list_of_orders": [{"order": "the ground state's order (spins opposed in all of the Fe–Fe pairs at 3.82 Å and all at 5.14 Å)", "energy_meV_per_magnetic_atom": -22}, {"order": "spins opposed in all of the Fe–Fe pairs at 3.82 Å and none at 5.14 Å", "energy_meV_per_magnetic_atom": -21}, {"order": "spins opposed in all of the Fe–Fe pairs at 3.82 Å and half at 5.14 Å", "energy_meV_per_magnetic_atom": -17.8}, {"order": "spins opposed in half of the Fe–Fe pairs at 3.82 Å and all at 5.14 Å", "energy_meV_per_magnetic_atom": -17.1}, {"order": "parallel spins", "energy_meV_per_magnetic_atom": 0}]}, "structure": {"cell": {"a": 6.66, "b": 7.822, "c": 7.408, "beta": 114.51}, "sites": [["Fe", "4c", 0.25, 0.25, 0], ["H", "8f", 0.0928, 0.0395, 0.7034], ["P", "4e", 0, 0.42, 0.25], ["O", "4e", 0, 0.8857, 0.25], ["O", "8f", 0.0281, 0.3091, 0.0924], ["O", "8f", 0.2075, 0.4657, 0.8458]], "relaxed_in": "r²SCAN+U (U = 2.5 eV on Fe)", "starting_structure": "a calculated one from the Materials Project"}, "ground_state": {"method": "r²SCAN+U", "program": "dft", "energy_above_hull_meV_per_atom": 0}, "notes_on_the_results": {"notes": ["By their coarse meshes of k-points, the list's energies can be several meV off.", "Spins are opposed in all of the Fe–Fe pairs at 3.82 Å and in all at 5.14 Å. The spins form alternating (100) layers, 3.0 Å apart.", "This is the lowest state found from ten collinear starts. The list's distances and energies, per Fe, are from rougher runs with fewer k-points, on the structure relaxed from parallel spins. With the full k-points, and relaxed only where that promised a gain, this state lies 22 meV per Fe below parallel spins. Relaxing this order promised next to no gain, so its structure is the one to which the parallel start relaxed. The list leaves out further states, from −12.3 up."]}}